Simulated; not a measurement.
{"formula": "SnNbSe2", "space_group": "P6_3/mmc", "property": "Mössbauer parameters", "of": {"nucleus": "119Sn"}, "method": {"name": "r²SCAN", "program": "dft", "known_error": "In our tests its isomer shifts missed 27 measured ones by 0.12 mm/s on average, and its splittings were typically a quarter off, and too large for tin(II)."}, "notes": ["The parameters are for atoms at rest. Velocities are for the γ ray of 23.87 keV. The splitting has the sign of eQVzz, for the excited level's tabulated quadrupole moment Q of −132 mb (Stone, IAEA, INDC(NDS)-0833, 2021).", "The isomer shift is against CaSnO₃ or SnO₂, from the density at the nucleus by a straight line that is fitted to the measured shifts of 27 sites. How well it ranks similar crystals hasn't been tested.", "Spin–orbit coupling is left out, which can move the gradients at and beside Sn. In our tests it moved some heavy elements' by next to nothing, and Bi's in Bi₂Se₃ by over half."], "values": {"sites": {"Sn": {"isomer_shift_mm_per_s": 3.12, "quadrupole_splitting_mm_per_s": -1.07, "Vzz_1e21_V_per_m2": 12.9, "asymmetry": 0, "Vzz_axis": "along c (towards a neighbouring Se)"}}}, "structure": {"cell": {"a": 3.455, "c": 18.344}, "sites": [["Sn", "2a", 0, 0, 0], ["Nb", "2c", "1/3", "2/3", 0.25], ["Se", "4e", 0, 0, 0.1597]], "relaxed_in": "r²SCAN", "starting_structure": "a calculated one from the Alexandria database"}, "ground_state": {"method": "r²SCAN", "program": "dft", "energy_above_hull_meV_per_atom": 23, "magnetic_order": "none"}, "notes_on_the_results": {"notes": ["By Löwdin's projections, Sn's valence shell holds 1.75 s and 2.09 p electrons, of which the p orbital along the axis of Vzz holds 0.58 electrons, and the two across it 0.76 each on average. These counts move charge from anions to cations, so they compare only between sites with like neighbours, and to about 0.03 electron. In our tests an imbalance of under 0.2 electron followed the gradient poorly. In a few test crystals an s electron was worth about +3.6 mm/s of shift, and a p electron −0.4."]}, "run_times": {"this_property": ["r²SCAN single point with electric field gradients (8 atoms, 2,880 k-points): 13 s on 16 vCPUs (AMD EPYC).", "r²SCAN single point with electric field gradients (8 atoms, 1,296 k-points): 21 s on 4 vCPUs (AMD EPYC).", "r²SCAN single point (8 atoms, 588 k-points): 16 s on 4 vCPUs (AMD EPYC).", "Together these used 5.9 vCPU-minutes."]}}